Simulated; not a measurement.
{"formula": "Tb3Ni13B2", "space_group": "P6/mmm", "property": "plasma frequency and Fermi velocity", "method": {"name": "r²SCAN", "program": "Our DFT code and BoltzTraP2 26.3.1", "known_error": "In our tests on 28 metals, its plasma frequencies missed the measured ones by 13% in the median and were mostly too high, most of all in the magnets Fe and FeSn, at 1.7 and 2.6 times the measured."}, "notes": ["BoltzTraP2 interpolated the bands from 1827 irreducible k-points. The sums over the Fermi surface are at 300 K, without spin–orbit coupling. The plasma frequency is Drude's, unscreened. All electrons are taken to have one mean free path λ, which isn't calculated. Correlations that make electrons heavier are left out.", "These are the figures of the magnetic order that is given, and can change much with that order.", "The remaining notes are on the crystal's structure and ground state.", "Tb is calculated as trivalent, with its 4f electrons held in the core, so their moment and levels are left out. Its PAW file is pslibrary's, regenerated with an added f projector that was set by agreement with VASP."], "caution": "The crystal's structure or ground state is in some doubt; see the notes after the results.", "values": {"plasma_frequency_eV": 2.57, "rms_fermi_velocity_1e5_m_per_s": 2.5, "resistivity_times_mean_free_path_1e-16_ohm_m2": 20.7, "lowest_plasma_frequency_eV": 2.49, "highest_plasma_frequency_eV": 2.6, "resistivity_times_mean_free_path_along_best_axis_1e-16_ohm_m2": 20.4, "resistivity_times_mean_free_path_along_worst_axis_1e-16_ohm_m2": 21.4}, "structure": {"cell": {"a": 4.909, "c": 10.799}, "sites": [["Tb", "1a", 0, 0, 0], ["Tb", "2e", 0, 0, 0.3274], ["Ni", "3g", 0.5, 0, 0.5], ["Ni", "4h", "1/3", "2/3", 0.3198], ["Ni", "6i", 0.5, 0, 0.1338], ["B", "2c", "1/3", "2/3", 0]], "relaxed_in": "r²SCAN", "starting_structure": "a measured one from the Crystallography Open Database"}, "ground_state": {"method": "r²SCAN", "program": "our DFT code", "energy_above_hull_meV_per_atom": 3, "magnetic_order_without_4f_moments": "antiferromagnetic", "kind_of_order_is_decided_in_this_method": false}, "notes_on_the_results": {"notes": ["The plasma frequency is 2.60 eV in the ab plane and 2.49 along c, with a root mean square of 2.57. On their own k-mesh, these sums have 0.51 states per eV and atom at the Fermi level.", "The resistivity times λ is 20.4 × 10⁻¹⁶ Ω m² in the ab plane and 21.4 along c, with a harmonic mean of 20.7.", "The remaining notes are on the crystal's structure and ground state.", "The magnetic order is undecided, since the lowest states are too close to rank with confidence. DFT often gives a metal weak moments, outside its 4f shells, that the real one lacks, so this one's may not be real. In the real crystal, ordered 4f spins can induce such weak moments, and set their order."]}, "run_times": {"this_property": ["Our DFT code, r²SCAN single point with band energies, 37 runs (36 atoms, 300 k-points, spin-polarised): from 71 s (bands at 48 k-points) to 3.2 min (bands at 153 k-points) on 16 vCPUs (AMD EPYC), summing to 83 min.", "BoltzTraP2, band interpolation and Boltzmann transport, 6 runs (36 atoms): from 5 s (40 bands, 28 irreducible k-points) to 59 s (42 bands, 1,827 irreducible k-points) on 4 vCPUs (AMD EPYC), summing to 1.7 min.", "Together these used 22 vCPU-hours."]}}